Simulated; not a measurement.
{"material": "amorphous Al₈₅La₁₅ oxide", "nominal_atomic_percent": {"Al": 34.0, "La": 6.0, "O": 60.0}, "how_its_cells_were_made": "The learned potential PET-MAD-S 1.6 cooled 6 melts of about 100 atoms (starting temperature 3100 to 3700 K) at 68 to 81 K/ps, with its pressure corrected to DFT's, to 45% of their starting temperature, and then to 300 K in a few ps. VASP, in r²SCAN+rVV10 without spin, then relaxed each glass's atoms and volume at 0 K. Springs kept the hot anions from pairing. So fast a quench leaves more disorder than a real glass has, and the composition may really crystallise or unmix.", "cell": "Number 1 of 6. One cell's values scatter about the glass's.", "atoms_in_the_cell": {"Al": 34, "La": 6, "O": 60}, "structure": {"method": "A learned potential's quench, last relaxed in r²SCAN+rVV10 by our DFT code.", "cubic_cell_side_angstrom": 10.653, "positions_angstrom": {"Al": [[5.35, 5.29, 4.38], [4.78, 10.07, 4.13], [6.74, 4.08, 1.75], [4.34, 2.27, 4.85], [8.78, 7.09, 8.5], [0.53, 6.28, 3.08], [8.32, 6.52, 3.92], [9.49, 5.1, 6.76], [8.87, 3.6, 4.51], [5.05, 3.94, 6.85], [2.6, 1.95, 0.19], [8.56, 9.44, 1.32], [7.76, 9.51, 4.31], [2.46, 6.74, 4.86], [3.36, 2.32, 8.09], [8.36, 1.52, 6.2], [0.9, 0.39, 5.15], [9.45, 1.04, 3.04], [0.15, 2.48, 7.38], [1.18, 3.58, 4.86], [4.04, 6.97, 6.86], [1.74, 0.07, 8.93], [7.25, 9.18, 9.34], [1.89, 5.09, 7.73], [3.36, 9.76, 6.38], [2.25, 6.53, 0.11], [6.31, 0.05, 6.92], [4.42, 9.13, 9.15], [10.32, 8.01, 5.54], [0.19, 8.55, 10.26], [0.41, 4.22, 10.16], [9.83, 10.01, 7.6], [9.63, 3.57, 2.0], [8.73, 6.4, 0.88]], "La": [[5.63, 5.73, 9.52], [5.46, 0.82, 1.22], [5.34, 7.57, 2.08], [1.85, 10.02, 2.0], [7.91, 2.92, 9.14], [3.04, 4.28, 2.31]], "O": [[6.62, 2.75, 0.6], [0.92, 7.63, 4.29], [2.82, 3.06, 4.4], [0.64, 2.04, 5.68], [10.29, 9.32, 1.06], [7.14, 7.43, 9.31], [1.68, 3.41, 0.4], [6.03, 3.9, 8.28], [7.81, 7.87, 1.52], [8.62, 1.81, 4.45], [8.58, 8.96, 8.15], [0.05, 9.68, 6.07], [9.69, 7.2, 10.1], [9.58, 1.91, 1.57], [1.7, 1.62, 8.04], [5.0, 10.17, 5.93], [7.01, 1.57, 7.35], [1.46, 6.11, 1.64], [5.49, 3.65, 5.12], [0.63, 4.29, 6.73], [8.96, 3.29, 6.4], [7.74, 10.41, 5.83], [3.81, 9.29, 2.87], [5.91, 9.84, 8.41], [5.29, 4.43, 2.64], [6.2, 9.13, 3.71], [10.34, 3.23, 8.93], [1.48, 5.27, 4.22], [7.18, 5.46, 0.72], [0.37, 9.64, 8.83], [3.34, 4.1, 7.86], [8.8, 8.1, 4.62], [0.31, 0.3, 3.53], [9.75, 4.66, 0.61], [8.96, 5.34, 5.06], [9.98, 6.95, 6.95], [4.33, 2.12, 6.66], [5.07, 1.11, 3.76], [3.47, 8.16, 5.68], [5.13, 5.73, 6.34], [1.74, 0.46, 10.59], [3.9, 1.86, 9.67], [8.1, 3.92, 2.88], [6.63, 6.35, 3.84], [8.53, 5.34, 8.23], [3.87, 6.21, 3.88], [4.82, 9.31, 0.17], [1.88, 8.21, 10.56], [2.41, 6.28, 6.62], [3.13, 9.93, 8.14], [2.57, 0.03, 5.17], [1.42, 5.54, 9.4], [7.66, 10.22, 0.02], [3.89, 6.04, 0.48], [8.36, 10.32, 2.84], [4.3, 7.5, 8.48], [10.49, 3.54, 3.6], [3.35, 1.68, 1.72], [9.61, 1.07, 7.48], [9.51, 6.31, 2.6]]}}, "density": {"method": "The volume that VASP's r²SCAN+rVV10 gave after the learned potential's quench.", "known_error": "It was 4% from the measured density (root mean square) in 45 oxide glasses and dense films.", "g_per_cm3": 3.72}, "thermal_conductivity": {"method": "Calculated by the harmonic theory of Allen and Feldman, in r²SCAN+rVV10 without spin, by our plane-wave PAW DFT code. That relaxed the cell's atoms again at its volume, to 0.003 eV/Å, and found its force constants by perturbation theory, at 500 eV and Γ. They were interpolated to 4×4×4 wavevectors, with the long-ranged forces of the Born charges. A mode's diffusivity sums its couplings to the others by the heat flux, and we gave that sum's delta function a Gaussian's standard deviation of 1.4 meV, which is four spacings of the lower half of the modes. The modes have Bose–Einstein statistics, and the structure is frozen at every temperature. Anharmonicity, the long free paths of sound waves, any electrons' heat and a film's interfaces are left out.", "known_error": "It usually reads low, and it failed its check on films. For about 55 bulk oxide glasses at room temperature, it gave a median 0.8 of the measured value, and 0.65 to 1.1 for eight in ten. About a quarter of those were measured as diffusivities, which we multiplied by our own heat capacities. For 19 oxide and nitride films the median was 0.8 too, but that range was 0.5 to 1.6, and it predicted the changes between one laboratory's films no better than assuming none. In–Zn and In–Ga–Zn oxides read 0.45 to 0.75, and no oxide of Hf or Zr could be checked. Other temperatures are nearly unchecked, and the cold values can be much lower still, as Si₃N₄'s was at 100 K.", "at_300_k_w_per_m_k": 1.12, "along_x_y_and_z_at_300_k_w_per_m_k": [1.09, 1.22, 1.06], "by_temperature_w_per_m_k": {"100 K": 0.46, "150 K": 0.706, "200 K": 0.89, "250 K": 1.02, "300 K": 1.12, "400 K": 1.25, "500 K": 1.32, "600 K": 1.36}}, "dielectric_response": {"method": "Perturbation theory in r²SCAN+rVV10 by our DFT code, on a shifted 2×2×2 mesh, with the ions' part from the harmonic modes at Γ. One soft mode can dominate that part in a cell.", "known_error": "These weren't themselves checked against measurements. In 356 oxide cells both constants were a median 2% above those of a method in VASP, whose static constant erred by about 25% against measured oxides. That one was 1.6 to 1.8 times too high for five of nine films with much La or Zr, and only 0.4 to 0.6 of the four highest measured constants, those of Nb₂O₅, SrTa₂O₆, LaLuO₃ and a bismuth borate.", "electronic_dielectric_constant": 3.01, "static_dielectric_constant": 10.4, "mean_born_charges_e": {"Al": 2.72, "La": 3.92, "O": -1.93}}, "run_times": ["r²SCAN+rVV10 relaxation, perturbation theory with a field and Allen–Feldman sums in our DFT code (100 atoms): 439 s on 16 vCPUs (AMD EPYC)."]}